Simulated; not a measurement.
{"formula": "YMnTe3", "space_group": "P2_1/m", "property": "electric field gradients and quadrupole couplings", "method": {"name": "r²SCAN+rVV10", "program": "our DFT code", "known_error": "In our tests on 74 crystals, none a known magnet or with a U, 83 quadrupole couplings lay typically 10% from the measured ones, but small ones can be far off, and in four salts with nearly degenerate d orbitals Fe's Mössbauer splittings were mostly 1.6 to 3 times too large."}, "notes": ["The gradients are for atoms at rest. Vzz is the tensor's principal value of largest size. A coupling is the size of eQVzz/h, for the isotope's tabulated quadrupole moment Q (Stone, IAEA, INDC(NDS)-0833, 2021). A site's number counts its element's sites in the structure's order.", "Spin–orbit coupling is left out, which can move the gradients at and beside Te. In our tests it moved some heavy elements' by next to nothing, and Bi's in Bi₂Se₃ by over half.", "The gradients are those of the magnetic state, whose order, uneven filling of the orbitals or slight distortion can give a site a gradient or an asymmetry that the structure's symmetry forbids. Where it makes a site's atoms differ, the largest is given. An NQR line leaves out the hyperfine field of that order, which would split it.", "The remaining notes are on the crystal's structure and ground state.", "r²SCAN+rVV10 can give a metal moments that are too large, or that the real one lacks, and can choose the wrong order."], "caution": "Some of these results are doubtful; see the notes after them.", "values": {"sites": {"Y": {"Vzz_1e21_V_per_m2": 3.25, "asymmetry": 0.73}, "Mn": {"Vzz_1e21_V_per_m2": -1.99, "asymmetry": 0.1, "Vzz_axis": "towards a neighbouring Te", "isotope": "55Mn", "quadrupole_coupling_size_MHz": 15.9, "highest_NQR_line_MHz": 4.75}, "Te1": {"Vzz_1e21_V_per_m2": -18.4, "asymmetry": 0.25}, "Te2": {"Vzz_1e21_V_per_m2": 8.23, "asymmetry": 0.3}, "Te3": {"Vzz_1e21_V_per_m2": 15.6, "asymmetry": 0.62}}}, "structure": {"cell": {"a": 7.858, "b": 4.198, "c": 8.562, "beta": 94.03}, "sites": [["Y", "2e", 0.1231, 0.25, 0.2852], ["Mn", "2e", 0.6466, 0.25, 0.1626], ["Te", "2e", 0.1214, 0.25, 0.9012], ["Te", "2e", 0.5982, 0.25, 0.8352], ["Te", "2e", 0.7764, 0.25, 0.4635]], "relaxed_in": "r²SCAN+rVV10", "starting_structure": "a calculated one from the Alexandria database"}, "ground_state": {"method": "r²SCAN+rVV10", "program": "our DFT code", "energy_above_hull_meV_per_atom": 76, "magnetic_order": "ferromagnetic"}, "repeats": [{"of": "a calculation of field gradients", "report": ["Electric field gradients at Mn, by VASP in r²SCAN+rVV10, for the crystal at rest. Vzz is the tensor's principal value of largest size, in 10²¹ V/m², and η its asymmetry. C_Q is the size of eQVzz/h, for ⁵⁵Mn, which has spin 5/2 and Q = +330 mb. Every atom is held where it was in our DFT code's calculation of the field gradients.", "Mn: Vzz = −2.13 towards a neighbouring Te and η = 0.13, so ⁵⁵Mn has C_Q = 17.0 MHz and its highest NQR line at 5.07 MHz.", "Vzz at other sites: Y +3.12, Te1 −17.8, Te2 +8.29, Te3 +14.2.", "Spin–orbit coupling is left out, which can move the gradients at and beside Te.", "In our tests in r²SCAN, gradients of over 10²¹ V/m² differed between the two codes by 2.5% in the median, and by 14% or more at one site in ten.", "The number of sites follows from the structure, which the repeat holds, so it isn't checked."]}], "notes_on_the_results": {"notes": ["By Löwdin's projections, Mn's d orbitals hold 5.43 electrons, and dxy + dx²−y² − (dxz + dyz)/2 − dz² is −0.01, with z along the axis of Vzz. These counts move charge from anions to cations, so they compare only between sites with like neighbours, and to about 0.03 electron. A positive imbalance makes Vzz more positive, but uneven p orbitals, which aren't counted, often outweigh it.", "At Y, Te1, Te2 and Te3, a coarser mesh of k-points may change the gradient by up to a quarter, or by 0.04 × 10²¹ V/m² where it is small."]}, "run_times": {"this_property": ["Our DFT code, r²SCAN+rVV10 single point with electric field gradients, 2 runs (10 atoms, spin-polarised): 79 s (672 k-points) and 2.6 min (1,430 k-points) on 16 vCPUs (AMD EPYC).", "Our DFT code, r²SCAN+rVV10 single point (10 atoms, 320 k-points, spin-polarised): 60 s on 16 vCPUs (AMD EPYC).", "Together these used 79 vCPU-minutes."]}}